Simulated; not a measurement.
{"what": "Decomposition of Co(acac)3 in the gas", "formula": "CoC15H21O6", "abbreviations": {"acac": "acetylacetonate, C5H7O2"}, "about": "The first step by which one uncharged molecule falls into two, in the gas, which competes with atomic layer deposition. Routes of several steps, chains of radicals, reactions between molecules and those on surfaces weren't searched, and any of them can be far faster. The molecule is a precursor, a co-reactant or a possible by-product of a cycle that deposits a conductor, and may never have been made. Formulas show which atoms are joined, and no multiple bonds.", "method": {"program": "The DFT code, in Gaussian basis sets, with all electrons and scalar relativity (X2C), but for the values that are marked as in plane waves.", "search": "The learned potential OrbMol-v2 searched each species' shapes, conformers and spins. It also ranked the breaking of every bond outside a ring, and the usual eliminations, in which an atom or group moves through a ring of up to six to another that then leaves. It sought the saddles of up to six with low products. DFT followed the loss of each ligand from a metal, and what the potential found likeliest of the rest. Retro-ene steps, those that break two bonds of a ring, and most within one alkyl group weren't searched.", "structures": "The lowest few forms of each low spin, and the saddles, were relaxed in PBE0-D3(BJ), which also gave the harmonic vibrations. That used x2c-TZVPPall on C and H, and the energies' basis on other atoms.", "energies": "Single points on those structures, each with a search for lower electronic states, in x2c-TZVPPall (quadruple zeta from K on) with added diffuse functions, and with no counterpoise correction. Open shells are unrestricted, and so is a singlet where that lowers it. Each species has the spin that is lowest in ωB97M-V, which is the main method, and a saddle has the molecule's. ωB97M(2) is a double hybrid, which can fail badly for a partly filled d shell.", "plane_waves": "Four functionals that are used on metals' surfaces are shown for comparison, and enter no rate. They are PAW single points on the same structures and spins, with 10 Å or more between periodic images, and cutoffs centred on 510 or 570 eV. RPBE has no dispersion, and optB88-vdW is close kin to rev-vdW-DF2, so their agreement shows little.", "thermal_terms": "An ideal gas of rigid rotors with unscaled harmonic vibrations, in one conformer. The entropy of modes under about 100 cm⁻¹ is damped by Grimme's formula. All the methods share these terms, and the spin–orbit shift.", "charges_and_bond_orders": "Intrinsic charges come from the DFT code's own form of intrinsic atomic orbitals, and bond orders are Wiberg–Mayer indices in similar orbitals.", "rates": "A channel with a saddle has transition-state theory's rate, with no tunnelling. One without is a rough ceiling, as no path was calculated: the equilibrium constant, times the rate at which its products would rejoin at every collision of hard spheres 5 Å across. That ceiling and kT/h cap every channel. A barrier to rejoining, a change of spin or the need to line up can make the real rate lower by powers of ten. Each is then slowed to 100 Pa of N2 by Lindemann and Hinshelwood's formula, with strong collisions and harmonic states. They're forward rates alone, and an error of 10 kJ/mol changes one 8-fold at 300 °C. The shared entropies' error can be tenfold too, and isn't in the spread."}, "check_against_measurements": "On 30 measured transition metals' bond enthalpies (nearly all to F, Cl or methyl, and none of them to Zr or Hf), ωB97M-V is off by a mean of 18 kJ/mol (4.8%), and passes the marks that were set beforehand. Those had too few cases like this molecule's fastest channel to check it. Against 5 measured rates of silanes' and aluminium alkyls' eliminations at high pressure, the rates were off by a mean factor of 18.1 in ωB97M-V, 19.8 in PBE0-D3(BJ) and 86.0 in r²SCAN-D4. As free-energy barriers, in ωB97M-V, 8 differences between them of over 0.2 eV (0.68 on average) were 29% off, and 100% had the right sign. So ωB97M-V missed our pass mark (tenfold, with differences under 50% off and 85% right in sign). No transition metal's rate was checked, nor the slowing at low pressure.", "searched": {"starts_of_the_molecule": 50, "channels_ranked_by_the_learned_potential": 8, "saddles_sought": 0, "saddles_that_it_found": 0}, "doubts": ["Some of these results are doubtful; see the notes after them."], "channels": [{"reaction": "Co(acac)3 → Co(acac)2 + acac", "how": "a ligand leaves the metal", "products_less_the_molecule": {"enthalpy_at_298_K_kJ_per_mol": {"ωB97M-V": 177.7, "PBE0-D3(BJ)": 153.3, "r²SCAN-D4": 248.6, "ωB97M(2)": 255.8}, "agreement": "They agree on its sign, and span 102 kJ/mol, or 58% of ωB97M-V's.", "the_same_in_plane_waves": {"rev-vdW-DF2": 293.7, "r²SCAN+rVV10": 253.5, "optB88-vdW": 295.5, "RPBE": 169.3}, "PBE0-D3(BJ)_entropy_at_298_K_and_1_bar_J_per_mol_K": 259}, "spin": "Reaching the products' lowest spins needs a change of spin, whose crossing wasn't calculated.", "ceiling_on_the_forward_rate_at_300_°C": {"log10_per_s_in_100_Pa_of_N2": {"ωB97M-V": 6.5, "PBE0-D3(BJ)": 6.8, "r²SCAN-D4": 0.7, "ωB97M(2)": 0.1}, "in_ωB97M-V": {"at_high_pressure": {"log10_per_s": 7.2, "Arrhenius_energy_kJ_per_mol": 179, "log10_of_the_prefactor_per_s": 23.5}, "log10_of_the_share_of_10_Pa_of_this_reactant_that_this_step_alone_would_split_at_equilibrium": 0.0}}}], "these_channels_together": {"conditions": "10 Pa of the vapour in 100 Pa of N2. In ωB97M-V at 300 °C the fastest is Co(acac)3 → Co(acac)2 + acac, which has only a ceiling. It's for single molecules, with no oligomer counted.", "fastest_of_them_at_300_°C": "the same in every method", "log10_of_the_ceiling_on_the_forward_rate_per_s": {"100 °C": {"ωB97M-V": -1.6, "PBE0-D3(BJ)": 1.9, "r²SCAN-D4": -11.5, "ωB97M(2)": -12.5}, "200 °C": {"ωB97M-V": 3.7, "PBE0-D3(BJ)": 6.1, "r²SCAN-D4": -4.1, "ωB97M(2)": -4.9}, "300 °C": {"ωB97M-V": 6.5, "PBE0-D3(BJ)": 6.8, "r²SCAN-D4": 0.7, "ωB97M(2)": 0.1}, "400 °C": {"ωB97M-V": 6.8, "PBE0-D3(BJ)": 6.8, "r²SCAN-D4": 4.1, "ωB97M(2)": 3.5}}, "spread_across_methods_in_powers_of_ten": {"100 °C": 14.3, "200 °C": 11.0, "300 °C": 6.7, "400 °C": 3.2}, "°C_at_which_the_ceiling_on_the_forward_rate_reaches_0.01_per_s": {"ωB97M-V": 95, "PBE0-D3(BJ)": 45, "r²SCAN-D4": 240, "ωB97M(2)": 255}, "°C_at_which_Co(acac)3 → Co(acac)2 + acac_alone_would_split_1%_of_10_Pa_of_its_reactant_at_equilibrium": {"ωB97M-V": 155, "PBE0-D3(BJ)": 100, "r²SCAN-D4": 325, "ωB97M(2)": 340}}, "species": [{"species": "Co(acac)3", "spin_in_ωB97M-V": "singlet", "spins_relaxed_in_DFT": ["singlet", "triplet", "quintet"], "in_PBE0-D3(BJ)": {"ligands": [{"ligand": "acac", "count": 3, "distances_Å": {"Co–O": [1.875, 1.875]}, "summed_bond_order": 0.8, "intrinsic_charge_e": -0.45}], "centre's_charge_e": {"intrinsic": 1.35, "Bader": 1.58}, "dipole_moment_D": 0.02, "highest_filled_level_eV": -6.29, "orbital_gap_eV": 5.3, "zero_point_energy_kJ_per_mol": 899.6, "entropy_at_298_K_J_per_mol_K": 677, "atoms_Å": "Co 0.000 0.000 0.000; C 1.476 -3.829 0.546; H 2.364 -4.339 0.181; H 1.480 -3.830 1.638; H 0.584 -4.370 0.226; C 1.394 -2.412 0.062; O 0.359 -1.790 0.427; C 2.422 -1.893 -0.725; H 3.251 -2.540 -0.971; C 2.440 -0.586 -1.212; C 3.586 -0.129 -2.063; H 4.342 -0.902 -2.187; H 4.038 0.756 -1.613; H 3.204 0.165 -3.042; O 1.556 0.290 -1.006; C 1.856 1.789 3.238; H 1.976 2.827 3.542; H 2.837 1.330 3.104; H 1.346 1.236 4.028; C 1.070 1.656 1.968; O 0.954 0.474 1.543; C 0.538 2.796 1.366; H 0.722 3.752 1.833; C -0.218 2.771 0.194; C -0.732 4.056 -0.383; H -0.478 4.915 0.233; H -0.312 4.188 -1.382; H -1.816 3.992 -0.494; O -0.526 1.739 -0.463; C -3.718 -0.562 1.728; H -3.420 -1.274 2.500; H -4.686 -0.852 1.324; H -3.797 0.416 2.204; C -2.654 -0.516 0.673; O -1.524 -0.131 1.084; C -2.964 -0.888 -0.635; H -3.977 -1.189 -0.852; C -2.037 -0.894 -1.677; C -2.475 -1.297 -3.053; H -2.328 -0.455 -3.732; H -1.842 -2.112 -3.408; H -3.518 -1.605 -3.081; O -0.819 -0.580 -1.584"}}, {"species": "Co(acac)2", "spin_in_ωB97M-V": "quartet", "spins_relaxed_in_DFT": ["doublet", "quartet"], "other_low_spins'_electronic_energies_over_it_kJ_per_mol": {"doublet": {"ωB97M-V": 42.2, "PBE0-D3(BJ)": 52.7, "r²SCAN-D4": 17.2, "ωB97M(2)": 10.4}}, "in_PBE0-D3(BJ)": {"ligands": [{"ligand": "acac", "count": 2, "distances_Å": {"Co–O": [1.932, 1.932]}, "summed_bond_order": 0.62, "intrinsic_charge_e": -0.68}], "centre's_charge_e": {"intrinsic": 1.36, "Bader": 1.41}, "atoms_Å": "Co 0.000 0.000 0.000; C 1.921 -3.668 0.699; H 2.240 -4.466 0.033; H 2.784 -3.281 1.245; H 1.227 -4.069 1.440; C 1.257 -2.538 -0.030; O 0.876 -1.574 0.698; C 1.107 -2.621 -1.420; H 1.485 -3.511 -1.902; C 0.512 -1.656 -2.240; C 0.430 -1.906 -3.716; H 0.869 -2.858 -4.005; H 0.937 -1.096 -4.244; H -0.618 -1.881 -4.023; O 0.020 -0.556 -1.850; C 1.041 3.884 1.208; H 0.478 4.673 1.703; H 1.410 4.248 0.247; H 1.915 3.628 1.810; C 0.224 2.648 0.982; O 0.830 1.697 0.404; C -1.109 2.626 1.409; H -1.486 3.518 1.887; C -1.998 1.553 1.274; C -3.398 1.697 1.789; H -3.583 2.673 2.233; H -4.098 1.533 0.967; H -3.587 0.919 2.531; O -1.730 0.433 0.743"}}, {"species": "acac", "spin_in_ωB97M-V": "doublet", "in_PBE0-D3(BJ)": {"bond_lengths_Å": {"C–H": [1.08, 1.09], "C–C": [1.46, 1.5], "C–O": [1.22]}, "atoms_Å": "C 0.000 0.000 0.000; H -0.935 0.480 0.280; H 0.037 -1.022 0.381; H 0.848 0.515 0.453; C 0.118 0.008 -1.492; O -0.749 0.499 -2.202; C 1.276 -0.571 -2.166; H 1.235 -0.497 -3.248; C 2.431 -1.211 -1.556; C 3.485 -1.723 -2.500; H 3.055 -2.457 -3.186; H 4.295 -2.178 -1.937; H 3.875 -0.906 -3.112; O 2.542 -1.328 -0.346"}}], "relaxed_again_in_plane_waves": {"method": "From the same search, relaxed in rev-vdW-DF2 with the spin held, and with vibrations by finite differences. Its entropy is harmonic, at 1 bar, with softer modes raised to 50 cm⁻¹.", "species": [{"species": "Co(acac)3", "in_rev-vdW-DF2": {"spin": "singlet", "entropy_at_298_K_J_per_mol_K": 729, "wavenumbers_cm⁻¹_(imaginary_as_negative)": "30 30 47 47 48 50 57 58 59 73 74 75 162 162 163 192 203 203 226 237 237 256 260 260 271 271 282 375 383 383 430 430 433 455 456 456 542 542 544 625 625 651 658 658 669 675 675 687 756 756 756 935 935 935 936 937 937 1002 1003 1003 1007 1008 1009 1016 1017 1017 1017 1017 1019 1182 1182 1184 1262 1262 1267 1343 1344 1344 1345 1345 1346 1406 1409 1409 1420 1420 1420 1421 1421 1421 1427 1427 1428 1454 1463 1463 1510 1513 1513 1549 1549 1564 2955 2955 2955 2955 2955 2956 3014 3014 3014 3014 3014 3014 3050 3051 3051 3051 3051 3051 3114 3115 3115"}}]}, "notes_on_the_results": {"doubts": ["The fastest channel, Co(acac)3 → Co(acac)2 + acac, needs a change of spin, so its real rate may be lower by many powers of ten."]}, "run_times": ["search over shapes, conformers and spins, with the learned potential OrbMol-v2, 2 runs (29 to 43 atoms): 286 to 451 s each on 16 vCPUs (AMD EPYC, Intel Xeon).", "rev-vdW-DF2 relaxations and vibrations in plane waves, in the DFT code (43 atoms): 2,446 s on 32 vCPUs (AMD EPYC).", "single points in four functionals in plane waves, in the DFT code, 2 runs (43 atoms): 173 to 265 s each on 32 vCPUs (AMD EPYC).", "PBE0-D3(BJ) relaxations and vibrations, in the DFT code (43 atoms): 3,306 s on 32 vCPUs (Intel Xeon).", "single points in four functionals, with PBE0's charges and bond orders, in the DFT code (43 atoms): 647 s on 32 vCPUs (AMD EPYC).", "survey of the ways to fall apart, with the learned potential OrbMol-v2 (43 atoms): 247 s on 16 vCPUs (AMD EPYC).", "PBE0-D3(BJ) relaxations and vibrations, in the DFT code (29 atoms): 2,274 s on 16 vCPUs (AMD EPYC).", "single points in four functionals, with PBE0's charges and bond orders, in the DFT code, 2 runs (29 atoms): 631 to 651 s each on 16 vCPUs (AMD EPYC).", "single points in four functionals in plane waves, in the DFT code (29 atoms): 207 s on 16 vCPUs (AMD EPYC).", "search over shapes, conformers and spins, with the learned potential OrbMol-v2 (14 atoms): 24 s on 4 vCPUs (Intel Xeon).", "PBE0-D3(BJ) relaxations and vibrations, in the DFT code (14 atoms): 58 s on 4 vCPUs (AMD EPYC).", "single points in four functionals, with PBE0's charges and bond orders, in the DFT code (14 atoms): 64 s on 4 vCPUs (AMD EPYC).", "single points in four functionals in plane waves, in the DFT code (14 atoms): 119 s on 8 vCPUs (AMD EPYC)."]}